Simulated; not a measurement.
{"formula": "CsTa(PO4)2", "space_group": "C2/m", "property": "surface energy and band edges", "of": {"face": "(1 0 1)", "termination": "O, with O at 0.20 Å and 2 O at 0.65 Å beneath it as cut"}, "method": {"name": "r²SCAN on a slab, with HSE06 for the band edges that are marked so", "program": "dft", "known_error": "In our tests on ten faces, ionisation energies were on average 0.4 eV off in HSE06 and 0.8 in r²SCAN, and up to 1.1 and 1.7 too low (MgO), and seven faces' affinities 0.3 and 0.4 eV off on average, and up to 0.9 and 1.2; the surface energy is untested."}, "notes": ["The band edges are the crystal's own, and leave out the face's states in the gap.", "The cut breaks 11.9 Cs–O (3.28 to 3.42 Å) and 3.0 Ta–O (1.94 Å) bonds per nm², for the two new faces together.", "The slab is bare and stoichiometric. A learned potential (PET-OMat) chose its cut and starting positions, from which r²SCAN relaxed it, with its middle held. A reconstruction may have been missed.", "The values leave out spin–orbit coupling.", "The remaining notes are on the crystal's structure and ground state.", "In a wide-gap oxide of Ti, V, Nb, Ta, Mo or W, the gap in r²SCAN is typically 0 to 15% below the measured edge of absorption, by our tests."], "structure": {"cell": {"a": 8.737, "b": 5.246, "c": 8.879, "beta": 93.39}, "sites": [["Cs", "2a", 0, 0, 0], ["Ta", "2c", 0, 0, 0.5], ["P", "4i", 0.3563, 0, 0.6922], ["O", "4i", 0.2113, 0, 0.5813], ["O", "4i", 0.322, 0, 0.8531], ["O", "8j", 0.0486, 0.2636, 0.3521]], "relaxed_in": "r²SCAN", "starting_structure": "a calculated one from the Materials Project", "slab": {"atoms": 72, "thickness_A": 18.1, "surface_cell": {"a": 5.25, "b": 12.82, "gamma": 90.0}}}, "values": {"surface_energy_J_per_m2": 0.65, "ionisation_energy_eV": 7.97, "electron_affinity_eV": 3.99, "ionisation_energy_hse06_eV": 8.81, "electron_affinity_hse06_eV": 3.7, "gap_at_face_eV": 2.92, "filled_surface_states_above_valence_top_eV": 1.06, "tensile_surface_stress_averaged_over_directions_N_per_m": 1.0, "outer_atoms_move_out_from_slab_middle_A": {"O": -0.31}}, "ground_state": {"method": "r²SCAN", "program": "dft", "energy_above_hull_meV_per_atom": 0, "magnetic_order": "none"}, "run_times": {"this_property": ["The learned potential PET-OMat, first guess at the structure, which DFT may not use (12 atoms): 11 s on 4 vCPUs (AMD EPYC).", "The learned potential PET-OMat, screening and relaxations of candidate slabs, 3 runs (at most 128 atoms): from 2.1 min (1 face) to 12 min (12 faces) on 16 vCPUs, summing to 18 min.", "r²SCAN relaxation in a fixed cell, 6 runs (8 k-points, cell with vacuum): from 35 s (48 atoms, 8 steps) to 76 s (72 atoms, 10 steps) on 16 vCPUs (AMD EPYC), summing to 5.0 min.", "r²SCAN single point, 8 runs (cell with vacuum): from 11 s (48 atoms, 3 k-points) to 48 s (72 atoms, 8 k-points) on 16 vCPUs, summing to 3.3 min.", "r²SCAN single point, 4 runs: from 6 s (12 atoms, 64 k-points) to 28 s (48 atoms, 3 k-points, cell with vacuum) on 4 vCPUs (AMD EPYC), summing to 51 s.", "r²SCAN single point with band energies, 3 runs (72 atoms, cell with vacuum): from 58 s (12 k-points, bands at 22 k-points) to 65 s (8 k-points, bands at 22 k-points) on 16 vCPUs (AMD EPYC), summing to 3.0 min.", "r²SCAN single point with band energies, 2 runs (12 atoms, bands at 1 k-point): 5 s (30 k-points) and 5 s (32 k-points) on 4 vCPUs (AMD EPYC).", "HSE06 single point with band energies (12 atoms, 30 k-points, bands at 3 k-points): 13 s on 16 vCPUs (AMD EPYC).", "HSE06 single point, 3 runs (48 atoms, cell with vacuum): from 37 s (3 k-points) to 67 s (6 k-points) on 16 vCPUs (AMD EPYC), summing to 2.7 min.", "Together these used 8.6 vCPU-hours.", "These runs were for 3 cuts of its faces together."]}}